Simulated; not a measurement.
{"material": "amorphous SiO₂/largely crystalline HfO₂ with an oxide layer of 75% Dy and 25% Tl", "family": "dipole layers between amorphous silica and largely crystalline hafnia", "design": {"dopant": "Tl", "codopant": "Dy", "share": 75}, "added_cations_1e14_per_cm2": {"Dy": 5.44, "Tl": 1.81}, "method": "Learned potentials made this structure. NEP89 quenched the two films, and PET-MAD relaxed them, and then, with every mass set to 25 u, melted the middle of the stack at 5000 K, held it at 3200 K for 4.5 ps, cooled it to 1400 K in 9 ps and then to 100 K, and relaxed it. r²SCAN in our DFT code at 500 eV (PAW, Γ point, dipole correction) then relaxed it for up to 12 steps, towards 0.12 eV/Å. Atoms tagged 0 stayed where the potentials put them, and those tagged 2 moved as one body. The undoped stacks' and crystalline oxides' values were calculated beforehand in our DFT code, with the same PAW files. A threshold shift is the vacuum step of a blank, which is the same stack with a layer of HfO₂, less this stack's. The learned potential is poor for open 4f shells, so it melted Y in place of Dy, and only the DFT relaxation tells the two apart. There Dy is trivalent, with its 4f electrons held in the core, so their levels are left out of the gap.", "check_against_measurements": "This method missed its check: for six elements, differences between mean shifts were 0.32 V off, where 0.25 was allowed and predicting no change gives 0.44. That supports a large change's direction, and not its size. The other quantities are unchecked. Measured with Dy alone, in other stacks: about −0.25 V from a 1 nm cap, of which an unknown share reached the interface (Van Elshocht et al., Journal of Vacuum Science and Technology B 27, 209, 2009). No measured shift was compared for Tl.", "limits": "There is no silicon channel, gate metal or fixed charge, and the layer was put at the interface by hand. The potentials have no explicit long-range electrostatics. PET-MAD's energies favour large dipoles more than r²SCAN's do, so it probably exaggerates differences between layers. The slab's free faces can set its gap. The melt's height is fixed by an assumed volume for each oxide, which the added thickness mostly repeats.", "note": "This is one small glass. Its step scatters from glass to glass by 0.6 to 1.2 V, depending on the layer, so only the mean of many is a prediction. A state's shares are as our DFT code divides it among the atoms, and another division would give other shares.", "caution": "Some of these results are doubtful; see the notes after them.", "zero_of_the_shifts": "The blank only adds HfO₂ to HfO₂, which should shift nothing, yet its vacuum step lies 0.26 ± 0.05 V from that of the stack with no layer, for an unknown cause. So the zero of these shifts is unsure by about that much, and those from the blank were mostly more negative than the measured ones.", "threshold_shift_of_all_cells_V": {"mean": -0.504, "standard_error": 0.078, "cells": 124, "mean_from_the_stack_with_no_layer": -0.222}, "r2SCAN": {"vacuum_step_hafnia_less_silica_eV": -0.684, "slab_gap_eV": 3.97, "highest_filled_state_shares": {"O": 0.94, "Si": 0.0, "Hf": 0.05, "Dy": 0.01, "Tl": 0.0}, "lowest_empty_state_shares": {"O": 0.4, "Si": 0.0, "Hf": 0.59, "Dy": 0.01, "Tl": 0.0}, "threshold_shift_V": -0.232, "largest_force_left_eV_per_angstrom": 0.029, "dopants": {"Dy": {"effective_coordination_number": 5.1, "oxygen_bond_angstrom": 2.232, "share_of_its_oxygens_on_Si": 0.4, "share_of_its_oxygens_on_Hf": 0.73}, "Tl": {"effective_coordination_number": 5.54, "oxygen_bond_angstrom": 2.809, "share_of_its_oxygens_on_Si": 0.75, "share_of_its_oxygens_on_Hf": 0.67}}, "Si_O_Si_bridges": 40, "oxygens_on_one_Si": 16, "O_O_bonds": 0}, "structure_from_the_learned_potentials": {"cell_angstrom": [10.5, 10.5, 30.0], "elements": "O O O O O O O O O O Si O O Si O Si O Si Si Si O O Si O Si Si O O O O O O O O O Si Si Si Si O O O O Si Si Si Si O O O O O O Si O Si Si Si O Si Si O O O Si O O O O O O O O O Hf O O Hf O O O O Hf Hf O Hf Hf O O O O O O O Hf Hf Hf O O O Hf O O O O Hf O O O O O Hf Hf O O O O Hf O O O Hf Hf O O Hf Hf O O O Hf O Hf O O Hf Hf O Hf O Hf O O O O Dy O O O O Dy Dy O Dy O Dy Dy O Tl Tl O O", "tags": "111111010110011001101100110001111110100000001100101011010100010101000000212212122222111121121111122112211112221212222211212122112222211111212211111111111111111111", "positions_angstrom": [[1.833, 5.221, 10.93], [2.908, 6.262, 13.162], [8.514, 9.438, 10.557], [0.454, 10.492, 11.13], [9.995, 4.181, 10.885], [0.343, 5.798, 13.164], [4.453, 9.65, 7.202], [3.763, 9.305, 11.972], [8.537, 1.467, 6.754], [8.698, 6.789, 11.168], [4.285, 5.499, 12.819], [7.376, 3.233, 5.441], [0.946, 4.693, 7.442], [8.523, 2.009, 14.402], [5.79, 0.183, 11.049], [6.876, 3.673, 9.364], [5.668, 2.308, 6.966], [4.646, 0.103, 12.215], [1.086, 3.785, 10.749], [7.638, 4.477, 6.482], [7.489, 4.68, 10.434], [6.984, 2.111, 9.799], [7.037, 1.801, 6.226], [3.736, 7.984, 9.261], [2.938, 2.601, 12.846], [9.871, 10.135, 10.023], [4.227, 7.091, 6.854], [0.634, 2.072, 7.034], [2.06, 8.692, 7.336], [7.682, 8.498, 12.875], [5.413, 0.096, 13.635], [4.682, 6.117, 11.305], [7.863, 6.412, 18.284], [3.942, 3.9, 12.755], [1.28, 7.675, 11.618], [10.15, 5.696, 7.466], [8.028, 5.087, 17.341], [1.544, 3.213, 7.772], [5.978, 0.838, 9.613], [6.539, 0.26, 5.849], [0.088, 8.867, 9.168], [5.784, 6.479, 8.831], [7.687, 3.846, 7.98], [4.573, 2.698, 8.091], [5.518, 5.481, 15.62], [5.104, 7.144, 10.135], [0.469, 8.68, 7.586], [9.09, 5.178, 6.341], [6.299, 8.061, 10.691], [5.279, 3.87, 9.006], [4.494, 4.247, 15.875], [10.352, 9.984, 6.81], [3.708, 1.419, 12.043], [7.81, 8.166, 11.313], [9.738, 0.863, 8.941], [1.562, 6.232, 12.234], [5.798, 6.813, 7.224], [8.965, 5.366, 10.424], [4.536, 1.378, 9.047], [9.944, 0.983, 7.34], [3.575, 8.362, 7.672], [7.028, 4.918, 16.078], [6.461, 5.6, 6.395], [2.538, 2.051, 14.312], [6.073, 9.755, 7.065], [8.748, 0.657, 13.536], [9.519, 5.755, 8.959], [6.605, 8.215, 6.913], [3.15, 3.108, 7.431], [6.627, 10.364, 8.481], [1.504, 2.949, 9.359], [10.481, 7.232, 7.069], [4.648, 1.5, 22.742], [4.227, 4.742, 18.695], [1.146, 8.221, 24.132], [1.143, 9.475, 22.549], [7.233, 9.141, 15.82], [6.394, 5.636, 23.031], [8.044, 3.822, 18.383], [1.148, 6.749, 22.744], [6.394, 4.262, 24.502], [8.142, 9.477, 22.549], [9.895, 5.638, 23.032], [4.647, 2.969, 24.133], [10.221, 3.022, 20.453], [1.268, 1.866, 15.94], [0.032, 9.694, 17.389], [9.669, 5.496, 20.876], [8.145, 6.752, 22.741], [8.162, 1.506, 19.669], [6.121, 2.958, 20.503], [1.148, 4.224, 22.552], [6.296, 0.087, 20.936], [0.086, 1.362, 17.764], [1.064, 4.601, 20.407], [1.013, 8.632, 20.59], [2.942, 4.182, 17.111], [2.897, 1.822, 24.559], [2.895, 4.263, 24.51], [10.134, 0.12, 20.931], [8.075, 3.321, 20.467], [9.891, 1.823, 24.559], [2.897, 7.073, 24.56], [10.394, 7.838, 16.822], [3.042, 8.192, 20.694], [8.072, 6.758, 20.324], [8.602, 9.956, 18.156], [6.395, 9.513, 24.507], [8.146, 1.505, 22.733], [4.646, 6.752, 22.74], [2.582, 3.002, 20.378], [9.893, 0.387, 23.032], [4.481, 9.654, 20.459], [6.394, 7.071, 24.558], [9.895, 7.073, 24.558], [4.651, 9.476, 22.547], [4.642, 4.224, 22.551], [2.895, 0.387, 23.032], [9.519, 8.215, 20.461], [2.682, 2.192, 17.322], [1.144, 1.5, 22.749], [4.364, 3.866, 20.486], [4.647, 8.221, 24.131], [1.267, 9.66, 18.924], [2.896, 9.514, 24.5], [8.145, 2.971, 24.128], [7.232, 9.966, 14.126], [6.993, 8.366, 19.875], [8.145, 4.229, 22.546], [6.4, 1.82, 24.556], [8.145, 8.222, 24.133], [9.894, 4.265, 24.503], [6.398, 0.384, 23.031], [9.484, 5.201, 16.637], [0.944, 10.383, 15.772], [0.619, 6.167, 17.55], [8.219, 10.022, 20.268], [2.957, 0.342, 20.857], [1.145, 2.973, 24.136], [1.122, 6.795, 19.437], [2.896, 5.635, 23.036], [9.89, 9.514, 24.504], [4.658, 8.822, 18.642], [2.97, 5.469, 20.937], [8.403, 3.399, 13.653], [1.153, 1.442, 19.786], [6.577, 5.578, 20.915], [7.382, 1.484, 15.478], [9.789, 2.317, 15.447], [1.354, 4.038, 15.793], [10.031, 4.504, 14.575], [6.564, 8.237, 17.59], [5.33, 6.753, 16.588], [3.509, 6.869, 18.982], [1.54, 2.905, 12.035], [8.472, 1.716, 17.515], [2.15, 9.241, 10.668], [2.499, 6.274, 17.088], [4.775, 1.289, 15.956], [0.092, 8.96, 13.69], [1.184, 4.357, 18.455], [5.4, 5.779, 13.982]]}, "structure_after_r2SCAN": {"cell_angstrom": [10.5, 10.5, 30.0], "elements": "O O O O O O O O O O Si O O Si O Si O Si Si Si O O Si O Si Si O O O O O O O O O Si Si Si Si O O O O Si Si Si Si O O O O O O Si O Si Si Si O Si Si O O O Si O O O O O O O O O Hf O O Hf O O O O Hf Hf O Hf Hf O O O O O O O Hf Hf Hf O O O Hf O O O O Hf O O O O O Hf Hf O O O O Hf O O O Hf Hf O O Hf Hf O O O Hf O Hf O O Hf Hf O Hf O Hf O O O O Dy O O O O Dy Dy O Dy O Dy Dy O Tl Tl O O", "tags": "111111010110011001101100110001111110100000001100101011010100010101000000212212122222111121121111122112211112221212222211212122112222211111212211111111111111111111", "positions_angstrom": [[1.806, 5.255, 10.803], [2.842, 6.212, 13.079], [8.474, 9.449, 10.482], [0.424, 10.501, 11.128], [9.972, 4.181, 10.866], [0.258, 5.969, 12.934], [4.453, 9.65, 7.202], [3.758, 9.317, 11.97], [8.537, 1.467, 6.754], [8.64, 6.822, 11.129], [4.252, 5.52, 12.724], [7.376, 3.233, 5.441], [0.946, 4.693, 7.442], [8.426, 2.232, 14.11], [5.776, 0.206, 11.061], [6.876, 3.673, 9.364], [5.668, 2.308, 6.966], [4.587, 0.149, 12.194], [1.063, 3.815, 10.718], [7.638, 4.477, 6.482], [7.476, 4.687, 10.428], [6.985, 2.109, 9.79], [7.037, 1.801, 6.226], [3.736, 7.984, 9.261], [2.956, 2.643, 12.766], [9.855, 10.131, 10.015], [4.227, 7.091, 6.854], [0.634, 2.072, 7.034], [2.06, 8.692, 7.336], [7.649, 8.611, 12.816], [5.306, 0.239, 13.628], [4.632, 6.12, 11.227], [7.811, 6.727, 18.04], [3.996, 3.905, 12.649], [1.415, 7.747, 11.434], [10.15, 5.696, 7.466], [7.975, 5.383, 17.132], [1.544, 3.213, 7.772], [5.978, 0.838, 9.613], [6.539, 0.26, 5.849], [0.088, 8.867, 9.168], [5.784, 6.479, 8.831], [7.687, 3.846, 7.98], [4.573, 2.698, 8.091], [5.44, 5.687, 15.478], [5.077, 7.165, 10.105], [0.469, 8.68, 7.586], [9.09, 5.178, 6.341], [6.255, 8.095, 10.665], [5.279, 3.87, 9.006], [4.408, 4.459, 15.73], [10.352, 9.984, 6.81], [3.609, 1.422, 11.904], [7.766, 8.203, 11.274], [9.738, 0.863, 8.941], [1.556, 6.302, 12.077], [5.798, 6.813, 7.224], [8.946, 5.384, 10.423], [4.536, 1.378, 9.047], [9.944, 0.983, 7.34], [3.575, 8.362, 7.672], [6.954, 5.143, 15.906], [6.461, 5.6, 6.395], [2.65, 2.102, 14.252], [6.073, 9.755, 7.065], [8.644, 0.879, 13.242], [9.519, 5.755, 8.959], [6.605, 8.215, 6.913], [3.15, 3.108, 7.431], [6.627, 10.364, 8.481], [1.504, 2.949, 9.359], [10.481, 7.232, 7.069], [4.538, 1.861, 22.462], [4.065, 5.079, 18.422], [1.036, 8.582, 23.851], [1.033, 9.836, 22.268], [7.335, 9.355, 15.632], [6.284, 5.997, 22.751], [7.987, 4.126, 18.166], [1.038, 7.11, 22.464], [6.284, 4.623, 24.221], [8.032, 9.838, 22.268], [9.785, 5.999, 22.751], [4.537, 3.33, 23.853], [10.147, 3.337, 20.185], [1.157, 2.097, 15.723], [-0.153, 9.996, 17.132], [9.57, 5.827, 20.592], [8.035, 7.113, 22.461], [8.046, 1.832, 19.423], [6.022, 3.331, 20.236], [1.038, 4.585, 22.271], [6.177, 0.418, 20.657], [-0.077, 1.661, 17.477], [0.961, 4.92, 20.141], [0.913, 9.017, 20.32], [2.77, 4.464, 16.868], [2.787, 2.183, 24.279], [2.785, 4.624, 24.23], [10.049, 0.467, 20.634], [7.988, 3.63, 20.225], [9.78, 2.184, 24.278], [2.787, 7.434, 24.279], [10.224, 8.156, 16.528], [2.933, 8.533, 20.416], [7.974, 7.101, 20.086], [8.439, 10.291, 17.917], [6.285, 9.874, 24.226], [8.036, 1.866, 22.453], [4.535, 7.113, 22.46], [2.481, 3.35, 20.117], [9.783, 0.748, 22.752], [4.361, 9.979, 20.177], [6.284, 7.432, 24.278], [9.785, 7.434, 24.277], [4.541, 9.837, 22.266], [4.532, 4.585, 22.27], [2.785, 0.748, 22.751], [9.424, 8.558, 20.21], [2.49, 2.471, 17.195], [1.034, 1.861, 22.468], [4.257, 4.226, 20.212], [4.537, 8.582, 23.851], [1.144, 9.983, 18.609], [2.786, 9.875, 24.22], [8.035, 3.332, 23.847], [7.19, 10.178, 13.954], [6.896, 8.695, 19.608], [8.035, 4.59, 22.265], [6.29, 2.181, 24.276], [8.034, 8.582, 23.852], [9.784, 4.626, 24.222], [6.288, 0.745, 22.75], [9.422, 5.487, 16.408], [0.781, 10.624, 15.514], [0.486, 6.553, 17.337], [8.107, 10.361, 20.015], [2.824, 0.664, 20.564], [1.035, 3.334, 23.855], [1.024, 7.172, 19.169], [2.786, 5.996, 22.756], [9.78, 9.875, 24.224], [4.555, 9.129, 18.362], [2.863, 5.829, 20.652], [8.276, 3.64, 13.4], [1.08, 1.785, 19.453], [6.445, 5.959, 20.646], [7.311, 1.695, 15.21], [9.704, 2.546, 15.133], [1.28, 4.186, 15.455], [9.89, 4.729, 14.366], [6.473, 8.524, 17.363], [5.24, 6.993, 16.4], [3.381, 7.201, 18.685], [1.528, 2.988, 12.036], [8.326, 2.014, 17.259], [2.197, 9.403, 10.604], [2.334, 6.561, 16.78], [4.689, 1.559, 15.907], [0.074, 9.039, 13.571], [1.041, 4.706, 18.174], [5.366, 5.918, 13.839]]}, "notes_on_the_results": {"known_limit": "Where our DFT code holds a lanthanide's 4f shell in the core, it uses pslibrary's PAW files with an added f projector. That projector was set by agreement with VASP, so a repeat in VASP isn't wholly independent. "}, "run_times": ["melt and quench of 2 cells with the learned potential PET-MAD, 64 runs (162 atoms): 2,609 to 7,715 s each on 4 vCPUs (AMD EPYC, Intel Xeon).", "r²SCAN relaxation in our DFT code, 124 runs (162 atoms): 99 to 851 s each on 16 vCPUs (AMD EPYC, Intel Xeon).", "HSE06 single point in our DFT code, 4 runs (162 atoms): 441 to 795 s each on 16 vCPUs (AMD EPYC, Intel Xeon)."]}